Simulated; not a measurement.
{"formula": "Al2S3", "space_group": "R-3c", "property": "Seebeck coefficient against doping and temperature", "of": {"carriers": "holes"}, "method": {"name": "Boltzmann equation at a constant relaxation time, on r²SCAN's bands with spin–orbit coupling", "program": "The DFT code and BoltzTraP2 26.3.1", "known_error": "In our only tests with gaps over 1 eV in r²SCAN, on three oxides and TiCoSb, whose gaps reach 2.2 eV, it fell short of all 14 measured coefficients, typically by a third."}, "notes": ["BoltzTraP2 interpolated the bands from 251 k-points that symmetry leaves distinct, and misses further points near the edges by about 2 meV.", "Each mass is that of one parabolic band with as many holes and the same conductivity or Seebeck coefficient.", "The values without an axis are for grains of all orientations side by side.", "While one sign of carrier conducts, the coefficient depends on how the relaxation time changes with energy, and not on its length. The second set of values has scattering in proportion to the density of states, which in doped crystals missed measurements by more, nearly always falling short, and sometimes had the wrong sign.", "Doping only moves the Fermi level in the static crystal's bands, which is crude at 10²¹ per cm³. Phonon drag and polarons are left out, and whether the crystal can be so doped or so heated isn't calculated.", "The remaining notes are on the crystal's structure and ground state.", "A real form can lie above another if it is made at high pressure or temperature. DFT can also misrank two forms, as r²SCAN puts rutile above anatase, and hcp Co above bcc.", "The gap in r²SCAN is typically 20 to 30% too narrow, by our tests."], "caution": "Some of these results are doubtful; see the notes after them.", "values": {"net_doping_per_cm3": [1e+18, 1e+19, 1e+20, 1e+21], "seebeck_coefficient_microvolt_per_K": {"300 K": [619, 421, 228, 76], "600 K": [709, 511, 315, 140], "900 K": [767, 568, 372, 187]}, "seebeck_coefficient_with_scattering_by_density_of_states_microvolt_per_K": {"300 K": [566, 369, 183, 51], "600 K": [662, 464, 269, 96], "900 K": [712, 514, 317, 132]}, "seebeck_coefficient_by_axis_microvolt_per_K": {"a": {"300 K": [612, 414, 221, 71], "600 K": [700, 502, 306, 132], "900 K": [756, 558, 361, 178]}, "c": {"300 K": [638, 440, 248, 85], "600 K": [730, 532, 336, 155], "900 K": [786, 588, 391, 202]}}, "conductivity_over_relaxation_time_1e18_per_ohm_m_s": {"300 K": [0.03, 0.29, 2.8, 22], "600 K": [0.024, 0.24, 2.4, 21], "900 K": [0.021, 0.21, 2.1, 20]}, "conductivity_over_relaxation_time_by_axis_1e18_per_ohm_m_s": {"a": {"300 K": [0.033, 0.32, 3.1, 21], "600 K": [0.025, 0.25, 2.4, 20], "900 K": [0.021, 0.21, 2.1, 19]}, "c": {"300 K": [0.024, 0.24, 2.3, 23], "600 K": [0.023, 0.23, 2.3, 22], "900 K": [0.022, 0.22, 2.2, 22]}}, "fermi_level_below_the_valence_band_top_eV": {"300 K": [-0.13, -0.07, 0.0, 0.11], "600 K": [-0.31, -0.19, -0.07, 0.09], "900 K": [-0.51, -0.33, -0.15, 0.06]}, "conductivity_mass_in_electron_masses": {"300 K": [0.95, 0.96, 1.0, 1.3], "600 K": [1.2, 1.2, 1.2, 1.3], "900 K": [1.3, 1.3, 1.3, 1.4]}, "seebeck_mass_in_electron_masses": {"300 K": [2.6, 2.6, 2.6, 2.6], "600 K": [2.7, 2.7, 2.7, 2.8], "900 K": [2.8, 2.8, 2.8, 2.9]}, "highest_power_factor_over_relaxation_time_1e10_W_per_m_K2_s": {"300 K": 16, "600 K": 42, "900 K": 69}, "doping_at_that_power_factor_per_cm3": {"300 K": 2e+20, "600 K": 1e+21, "900 K": 1e+21}, "seebeck_coefficient_at_that_power_factor_microvolt_per_K": {"300 K": 166, "600 K": 140, "900 K": 187}, "gap_of_these_bands_eV": 2.88}, "structure": {"cell": {"a": 6.04, "c": 16.372}, "sites": [["Al", "12c", 0, 0, 0.1514], ["S", "18e", 0.3066, 0, 0.25]], "relaxed_in": "r²SCAN", "starting_structure": "a calculated one from the Materials Project"}, "ground_state": {"method": "r²SCAN", "program": "dft", "energy_above_hull_meV_per_atom": 38, "magnetic_order": "none"}, "notes_on_the_results": {"notes": ["The bands have a gap of 2.88 eV, against a gap of 2.88 eV without spin–orbit coupling.", "Within 0.3 eV of their top, the valence bands have maxima at a point near k = (0.12, 0.13, 0) (6 valleys), at Γ (one valley, 0.11 eV lower) and at a point near k = (0.03, 0.07, 0.04) (one valley, 0.26 eV lower). Here k is in the reciprocal axes of the conventional cell. Valleys with a barrier of under 15 meV between them count as one.", "The highest power factor is sought among the dopings of 10¹⁷ to 10²¹ per cm³ that give the coefficient the carriers' own sign, and leave the Fermi level within 0.5 eV of the gap. At 600 and 900 K it is still rising at one of those limits.", "The remaining notes are on the crystal's structure and ground state.", "The crystal lies 38 meV per atom above another structure of this formula, one from the Materials Project in space group I4_1/amd."]}, "run_times": {"this_property": ["r²SCAN+SOC single point with band energies, 4 runs (10 atoms, 4×4×4 k-mesh): from 5 s (bands at 10 k-points) to 15 s (bands at 131 k-points) on 16 vCPUs (AMD EPYC), summing to 39 s.", "BoltzTraP2, band interpolation and Boltzmann transport (10 atoms, 11 bands, 251 irreducible k-points): 13 s on 4 vCPUs (Intel Xeon).", "BoltzTraP2, band interpolation and search for valleys (10 atoms, 11 bands, 251 irreducible k-points): 10 s on 4 vCPUs (Intel Xeon).", "Together these used 12 vCPU-minutes."]}}